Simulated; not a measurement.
{"formula": "LaAlWO6", "space_group": "P312", "property": "piezoelectric response", "method": {"name": "r²SCAN, from the Berry phases and stresses of strained cells, the Born charges and the vibrations at Γ, at 0 K", "program": "dft", "known_error": "In our tests of r²SCAN on three crystals like wurtzite, d₃₃ was 2 to 20% from the measured one, and a soft crystal's coefficients, or those whose electrons' and atoms' parts largely cancel, can be much further off."}, "notes": ["The coefficients are the independent ones of one domain, in Voigt's notation, with x along a and y in the plane of a and b. e is for a held strain, and d for a free crystal. Both change sign in the inverted crystal.", "The values leave out spin–orbit coupling.", "The remaining notes are on the crystal's structure and ground state.", "In a wide-gap oxide of Ti, V, Nb, Ta, Mo or W, the gap in r²SCAN is typically 0 to 15% below the measured edge of absorption, by our tests."], "caution": "Some of these results are doubtful; see the notes after them.", "structure": {"cell": {"a": 5.065, "c": 5.185}, "sites": [["La", "1a", 0, 0, 0], ["Al", "1d", "1/3", "2/3", 0.5], ["W", "1f", "2/3", "1/3", 0.5], ["O", "6l", 0.002, 0.3804, 0.7057]], "relaxed_in": "r²SCAN", "starting_structure": "a calculated one from the Alexandria database"}, "values": {"largest_longitudinal_e_C_per_m2": 0.07, "largest_longitudinal_d_pC_per_N": 3.5, "largest_shear_d_pC_per_N": 20.8, "size_of_hydrostatic_d_pC_per_N": 0.0, "largest_longitudinal_g_mV_m_per_N": 15.2, "largest_thickness_coupling_k2_percent": 0.0, "largest_shear_thickness_coupling_k2_percent": 1.8, "largest_clamped_film_e31f_C_per_m2": 0.93, "largest_harvesting_figure_GPa": 4.1, "e_C_per_m2": {"e14": -0.88, "e22": 0.07}, "d_pC_per_N": {"d14": -20.2, "d22": -3.5}, "elastic_constants_GPa": {"C11": 286, "C12": 131, "C13": 97.8, "C33": 192, "C44": 53.6, "C15": -30.0}}, "ground_state": {"method": "r²SCAN", "program": "dft", "energy_above_hull_meV_per_atom": 41, "magnetic_order": "none"}, "notes_on_the_results": {"notes": ["The longitudinal e is largest in size along the lattice's [1 −1 0], at +0.07 C/m². Of that, +0.21 comes from the electrons with the atoms held, and −0.14 from the atoms' shifts, to which the vibration at 371 cm⁻¹ (75% O, 14% W and 11% Al, by kinetic energy) gives −0.25.", "A plate's most nearly longitudinal thickness vibration has a coupling k² of under 0.1%, however the plate is cut. A shear thickness vibration's k² is up to 1.8%, with the normal along (x, y, z) = (−0.66, 0.00, 0.75). Its motion is along (x, y, z) = (0.00, 1.00, 0.00), with an e of 0.40 C/m² in size and a stiffness at zero field of 34.3 GPa. The static permittivity along that normal is 28.9.", "In a film that its substrate holds in the plane, the transverse coefficient e₃₁,f, which is the charge on its faces for a stretch in the plane, is up to 0.93 C/m² in size, with the film's normal along the lattice's [1 −1 0]. With that normal, e₃₁,f is −0.93 C/m² for a stretch along (x, y, z) = (0.36, 0.63, 0.69), against +0.81 for one across that. Of the −0.93, −0.45 comes from the electrons with the atoms held, and −0.48 from the atoms' shifts, to which the vibration at 449 cm⁻¹ (67% Al and 33% O, by kinetic energy) gives −0.43. The harvesting figure e₃₁,f²/ε is up to 4.1 GPa, with the normal along the lattice's [1 −1 0], where the film's relative permittivity is 23.8.", "In size, the largest longitudinal d is 3.5 pC/N, along the lattice's [1 −1 0]. The largest voltage coefficient g of a plate with electrodes on its faces, which is d over the free crystal's permittivity, both along its normal, is 15.2 mV m/N, along the lattice's [1 −1 0]. The largest shear coefficient of any cut is 20.8 pC/N in size, with the field along (x, y, z) = (0.99, 0.00, 0.17), and the shear in the plane normal to the field. The crystal isn't polar, so an equal pressure on all sides gives no polarisation.", "The electrons' and the atoms' parts largely cancel, so e and the figures that follow from it are rough."]}, "run_times": {"this_property": ["r²SCAN DFPT Γ-point phonons, permittivity and Born charges with their ground state (9 atoms, 96 k-points, further k-points of its own for the field's response): 13 s on 16 vCPUs (AMD EPYC).", "r²SCAN single point with Berry-phase polarisation, 5 runs (9 atoms, 5×5×5 k-mesh): 7 to 28 s each on 4 vCPUs (Intel Xeon), summing to 98 s.", "Together these used 10 vCPU-minutes."]}}